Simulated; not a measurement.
{"formula": "TlCuHfTe2Se", "space_group": "Cmcm", "property": "Bader charges", "method": {"name": "r²SCAN+rVV10, with Bader's analysis of the density", "program": "our DFT code", "known_error": "In our tests on over 100 crystals, our DFT code's and VASP's mean charges of an element differed by 0.01 e in the median, and by about 0.3 e at most, in perchlorates, where our DFT code's match a calculation with all the electrons."}, "notes": ["A Bader charge is not an oxidation state: in a salt it's usually smaller, and in an alloy it also counts how the atoms share the space.", "Our own script averages the atoms' charges, and gives any maximum of the density on a bond between two like atoms of a non-metal or metalloid to those atoms.", "The values leave out spin–orbit coupling.", "The remaining notes are on the crystal's structure and ground state.", "The ground state's two gaps alone don't show whether spin–orbit coupling has inverted the bands.", "r²SCAN+rVV10 puts Cu's and Ag's filled d levels too high, so such a compound's gap is typically 0.6 to 1.1 eV too narrow, and can close."], "structure": {"cell": {"a": 4.001, "b": 15.091, "c": 10.294}, "sites": [["Tl", "4c", 0, 0.2644, 0.25], ["Cu", "4c", 0, 0.5325, 0.25], ["Hf", "4a", 0, 0, 0], ["Te", "8f", 0, 0.3657, 0.5494], ["Se", "4c", 0, 0.9404, 0.25]], "relaxed_in": "r²SCAN+rVV10", "starting_structure": "a calculated one from the Open Quantum Materials Database"}, "values": {"mean_charges_e": {"Tl": 0.56, "Cu": 0.24, "Hf": 1.9, "Te": -0.84, "Se": -1.01}, "mean_basin_volumes_Å3": {"Tl": 28.4, "Cu": 14.2, "Hf": 14.4, "Te": 35.8, "Se": 26.9}}, "ground_state": {"method": "r²SCAN+rVV10", "program": "our DFT code", "energy_above_hull_meV_per_atom": 5, "magnetic_order": "none"}, "run_times": {"this_property": ["Our DFT code, r²SCAN+rVV10 single point with Bader charges (12 atoms, 120 k-points): 77 s on 4 vCPUs (Intel Xeon)."]}}